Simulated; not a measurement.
{"formula": "LaRu4Sb12", "space_group": "Im-3", "property": "relaxed structure and ground state", "method": {"name": "r²SCAN", "program": "VASP 6.6.1", "in_general": "The crystal is relaxed with density functional theory in VASP, a plane-wave PAW code, using r²SCAN, a meta-GGA functional, with spin. DFT starts from a learned potential's guess (PET-MAD or PET-OMat) where that lies near the starting structure, and from the starting structure too where the guess goes far. A few collinear magnetic orders are tried wherever a moment survives, and the relaxation keeps the starting symmetry unless such an order lowers it. All this is at 0 K, for perfectly ordered crystals, without zero-point energy, spin–orbit coupling, a Hubbard U or long-range dispersion forces. VASP gives the energies, forces and stresses, and our own optimiser moves the atoms and the cell, with the stress corrected for the finite cutoff."}, "structure": {"cell": {"a": 9.341}, "sites": [["La", "2a", 0, 0, 0], ["Ru", "8c", 0.25, 0.25, 0.25], ["Sb", "24g", 0, 0.1582, 0.3412]], "relaxed_in": "r²SCAN", "starting_structure": "a calculated one from the Materials Project", "before_relaxation": {"space_group": "Im-3", "cell": {"a": 9.337}, "sites": [["La", "2a", 0, 0, 0], ["Ru", "8c", 0.25, 0.25, 0.25], ["Sb", "24g", 0, 0.1586, 0.3412]]}}, "values": {"volume_Å3_per_atom": 23.97, "density_g_per_cm3": 8.17, "formation_energy_eV_per_atom": -0.41, "cohesive_energy_eV_per_atom": 3.91, "band_gap_eV": 0.0, "magnetic_order": "none"}, "notes_on_the_results": {"notes": ["Relaxed LaRu₄Sb₁₂: space group Im-3, 17 atoms in the primitive cell, 23.97 Å³ per atom, 8.17 g/cm³", "Neighbours: La has 12 Sb at 3.51 Å [distorted icosahedron]. Ru has 6 Sb at 2.63 Å [octahedron, angles 84 to 96°]. Sb has 2 Ru at 2.63 Å (125° apart), 2 Sb at 2.96 and 2.97 Å and 1 La at 3.51 Å.", "Formation energy: −0.410 eV per atom, from double hcp La (space group P6_3/mmc), hcp Ru (space group P6_3/mmc) and rhombohedral Sb (space group R-3m).", "Magnetism: no moments survive from a start with parallel spins.", "Band gap (r²SCAN): none, so it is a metal. Its Fermi level lies about 0.7 eV below a gap of about 0.4 eV, with 1 hole between them for every 17 atoms. The density of states at the Fermi level, averaged over about 0.1 eV, is 0.49 per eV per atom."]}, "run_times": {"this_calculation": ["VASP, r²SCAN single point (17 atoms, 3×3×3 k-mesh, spin-polarised, light settings): 17 min on 4 vCPUs (AMD EPYC).", "VASP, r²SCAN single point (17 atoms, 5×5×5 k-mesh): 16 min on 16 vCPUs (Intel Xeon).", "The learned potential PET-OMat, finite-difference Hessian to precondition DFT's relaxation (17 atoms): 11 s on 4 vCPUs (AMD EPYC).", "VASP, r²SCAN relaxation (17 atoms, 4×4×4 k-mesh, 2 steps): 25 min on 16 vCPUs (AMD EPYC).", "VASP, r²SCAN single point with band energies (17 atoms, 5×5×5 k-mesh, bands at 23 k-points): 20 min on 16 vCPUs (AMD EPYC).", "Together these used 17 vCPU-hours."]}}